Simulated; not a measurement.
{"formula": "RbCu2VS4", "space_group": "Ama2", "property": "relaxed structure and ground state", "method": {"name": "PBE", "program": "dft", "in_general": "The crystal is relaxed with density functional theory in a plane-wave PAW code, using PBE, a GGA functional, with spin. DFT starts from a learned potential's guess (PET-MAD or PET-OMat) where that lies near the starting structure, and from the starting structure too where the guess goes far. A few collinear magnetic orders are tried wherever a moment survives, and the relaxation keeps the starting symmetry unless such an order lowers it. All this is at 0 K, for perfectly ordered crystals, without zero-point energy, spin–orbit coupling, a Hubbard U or long-range dispersion forces."}, "structure": {"cell": {"a": 7.532, "b": 18.718, "c": 5.432}, "sites": [["Rb", "4b", 0.25, 0.183, 0], ["Cu", "4a", 0, 0, 0.258], ["Cu", "4b", 0.25, 0.397, 0.2436], ["V", "4b", 0.25, 0.3951, 0.7441], ["S", "4b", 0.25, 0.3015, 0.5086], ["S", "4b", 0.25, 0.4932, 0.5115], ["S", "8c", 0.012, 0.3953, 0.9776]], "relaxed_in": "PBE", "starting_structure": "a measured one from the Crystallography Open Database", "before_relaxation": {"space_group": "Ama2", "cell": {"a": 7.382, "b": 18.187, "c": 5.413}, "sites": [["Rb", "4b", 0.25, 0.1822, 0], ["Cu", "4a", 0, 0, 0.2703], ["Cu", "4b", 0.25, 0.3943, 0.2479], ["V", "4b", 0.25, 0.3911, 0.7486], ["S", "4b", 0.25, 0.296, 0.5118], ["S", "4b", 0.25, 0.4924, 0.5159], ["S", "8c", 0.0076, 0.3908, 0.9807]]}}, "values": {"volume_Å3_per_atom": 23.93, "density_g_per_cm3": 3.4, "formation_energy_eV_per_atom": -0.85, "band_gap_eV": 1.11, "least_direct_gap_eV": 1.21, "magnetic_order": "none"}, "measured": ["Measured at an unlisted temperature: a = 7.382 Å, b = 18.187 Å and c = 5.413 Å (Tillinski et al., Acta Crystallographica C, 2001; COD 2011900). The relaxed volume is 5.4% larger. In the measured cell, the relaxed fractional coordinates put every atom within 0.10 Å of its measured place."], "notes_on_the_results": {"notes": ["Relaxed RbCu₂VS₄: space group Ama2, 16 atoms in the primitive cell, 23.93 Å³ per atom, 3.40 g/cm³", "Neighbours: Rb has 9 S at 3.47 to 3.78 Å [2 more S at 4.36 Å]. Cu1 and Cu2 have 4 S at 2.29 to 2.32 Å and 2 V at 2.71 to 2.72 Å [CuS₄ tetrahedron, angles 102 to 117°]. V has 4 S (1 at 2.17, 2 at 2.20 and 1 at 2.23 Å) and 4 Cu (1 at 2.71 and 3 at 2.72 Å) [VS₄ tetrahedron]. S1 has 1 V at 2.17 Å, 1 Cu at 2.29 Å (V–S–Cu 75°) and 4 Rb (1 at 3.47, 1 at 3.54 and 2 at 3.78 Å). S2 has 1 V at 2.23 Å, 3 Cu (2 at 2.31 and 1 at 2.32 Å) and 1 Rb at 3.55 Å. S3 has 1 V at 2.20 Å, 2 Cu at 2.30 Å and 2 Rb at 3.57 and 3.75 Å. The shortest Cu–Cu distance is 3.77 Å.", "Formation energy: −0.850 eV per atom, from bcc Rb (space group Im-3m), fcc Cu (space group Fm-3m), bcc V (space group Im-3m) and orthorhombic S₈ (space group Fddd).", "Magnetism: no moments survive from a start with parallel spins.", "Band gap (PBE): 1.11 eV, indirect, from the zone-boundary point k = (0, 0.5, 0.5) to a point near k = (0.2, 0, 0). The least direct gap is 1.21 eV, at the zone-boundary point k = (0, 0.5, 0.5). Here k is in the reciprocal axes of the conventional cell."]}, "run_times": {"this_calculation": ["PBE single point, 2 runs (16 atoms): 21 s (36 k-points, spin-polarised) and 35 s (135 k-points) on 4 vCPUs (Intel Xeon).", "PBE relaxation (16 atoms, 36 k-points, 6 steps): 31 s on 4 vCPUs (Intel Xeon).", "PBE single point with band energies, 2 runs (16 atoms, 24 k-points): 29 s (bands at 28 k-points) and 43 s (bands at 50 k-points) on 4 vCPUs (Intel Xeon).", "Together these used 11 vCPU-minutes."]}}